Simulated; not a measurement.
{"formula": "Sc6IrGe2", "space_group": "P-62m", "property": "plasma frequency and Fermi velocity", "method": {"name": "r²SCAN", "program": "The DFT code and BoltzTraP2 26.3.1", "known_error": "In our tests on 28 metals, its plasma frequencies missed the measured ones by 13% in the median and were mostly too high, most of all in the magnets Fe and FeSn, at 1.7 and 2.6 times the measured."}, "notes": ["BoltzTraP2 interpolated the bands from 108 irreducible k-points. The sums over the Fermi surface are at 300 K, without spin–orbit coupling. The plasma frequency is Drude's, unscreened. All electrons are taken to have one mean free path λ, which isn't calculated. Correlations that make electrons heavier are left out.", "These are the figures of the magnetic order that is given, and can change much with that order."], "caution": "The crystal's structure or ground state is in some doubt; see the notes after the results.", "structure": {"cell": {"a": 7.301, "c": 4.003}, "sites": [["Sc", "3f", 0.4052, 0, 0], ["Sc", "3g", 0.749, 0, 0.5], ["Ir", "1a", 0, 0, 0], ["Ge", "2d", "1/3", "2/3", 0.5]], "relaxed_in": "r²SCAN", "starting_structure": "a calculated one from the Open Quantum Materials Database"}, "values": {"plasma_frequency_eV": 1.87, "rms_fermi_velocity_1e5_m_per_s": 2.01, "resistivity_times_mean_free_path_1e-16_ohm_m2": 31.9, "lowest_plasma_frequency_eV": 1.45, "highest_plasma_frequency_eV": 2.5, "resistivity_times_mean_free_path_along_best_axis_1e-16_ohm_m2": 19.2, "resistivity_times_mean_free_path_along_worst_axis_1e-16_ohm_m2": 47.6, "spin_polarisation_of_current_percent": 28}, "ground_state": {"method": "r²SCAN", "program": "dft", "energy_above_hull_meV_per_atom": 53, "magnetic_order": "ferromagnetic"}, "notes_on_the_results": {"notes": ["The plasma frequency is 1.45 eV in the ab plane and 2.50 along c, with a root mean square of 1.87.", "The resistivity times λ is 47.6 × 10⁻¹⁶ Ω m² in the ab plane and 19.2 along c, with a harmonic mean of 31.9.", "The mean plasma frequency is 1.49 eV for the majority spin and 1.12 eV for the minority spin, which add in squares. In these sums the two spins have 0.59 and 0.09 states per eV and atom, with root-mean-square velocities of 1.73 and 3.33 × 10⁵ m/s. With one relaxation time, the current's spin polarisation is 28%, in favour of the majority spin.", "The remaining notes are on the crystal's structure and ground state.", "DFT often gives a metal weak moments that the real one lacks, so this one's may not be real."]}, "run_times": {"this_property": ["r²SCAN single point with band energies, 3 runs (9 atoms, 588 k-points, spin-polarised): from 20 s (bands at 56 k-points) to 39 s (bands at 320 k-points) on 16 vCPUs (AMD EPYC), summing to 85 s.", "BoltzTraP2, band interpolation and Boltzmann transport, 2 runs (9 atoms, 13 bands): 6 s (56 irreducible k-points) and 7 s (108 irreducible k-points) on 4 vCPUs (AMD EPYC).", "Together these used 24 vCPU-minutes."]}}